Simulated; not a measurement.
{"material": "amorphous Ta₀.₈Sc₀.₂O₁.₉₇N₀.₂₂ on 4H-SiC", "family": "amorphous insulators on GaN and silicon carbide", "design": {"channel": "4H-SiC", "host": "Ta", "guest": "Sc", "share": 0.2, "nitrogen": 0.1}, "what": "one cell of amorphous Ta₀.₈Sc₀.₂O₁.₉₇N₀.₂₂", "formula": "Sc6Ta25N7O61", "method": "Quenched from the melt with the learned potential PET-MAD, which also gave the vibrations, and relaxed with its cell in r²SCAN (our DFT code). The gap with vibrations is from one snapshot, so its difference from the gap at rest is noisy. A gap is at Γ. It passes over one filled level for every 20 anions, and up to as many empty ones that are spread over fewer than ten atoms. The optical permittivity is from r²SCAN in VASP.", "check_against_measurements": {"summary": "Barriers for holes were compared with 18 photoemission values from three groups, mostly of simple oxides on GaN. A change of insulator within one group's values was 0.63 eV off, against 1.03 eV for predicting no change, but among the metal oxides alone it was hardly better than predicting no change. Barriers for electrons failed the same check (1.6 eV off, no better than no change), and oxynitrides, the interface's own dipole and the other properties are unchecked.", "properties": {"barrier for holes": {"bar": "missed, with an error in a change of 0.63 eV, where 0.5 was allowed and predicting no change gives 1.03", "least_change_taken_as_resolved": "0.65 eV"}}, "failed": {"barrier for electrons": "an error in a change of 1.63 eV, against a bar of 0.50 and 1.60 for predicting no change"}}, "known_limit": "Against 12 measured cases on GaN and SiC, ten of this method's conduction edges were within about 0.8 eV, as often high as low. MgO's was about 3 eV too low, and that of an oxide of Al and Ti 1.5 eV too high. So a change in the barrier for electrons between insulators was no better than predicting none.", "caveats": ["By our own rule, a cell is partly crystallised if its cations' strongest Bragg peak is over half a perfect crystal's. Glassy ones have 0.15 to 0.4 of it, and some lie between.", "The hybrid's gaps of these glasses can miss those of real films by about 2 eV either way. Silica's is 9.9 eV against a measured 8.9 (Afanas'ev and Stesmans, 2000), and MgO's barriers on GaN are 2.3 eV for holes and 0.1 for electrons, against a measured 1.2 and 2.8 (Supardan and colleagues, 2019)."], "quench_ps": 14.4, "partly_crystallised": false, "density_g_cm3": 6.329, "optical_permittivity_zz": 3.899, "gap_ev": {"r2scan": 3.65, "hse06": 4.57, "dielectric_dependent_pbe0": 5.384, "dielectric_dependent_pbe0_with_vibrations": 5.41}, "cations": {"Sc": {"anions_around": 5.833, "median_bond_angstrom": 2.092}, "Ta": {"anions_around": 5.12, "median_bond_angstrom": 1.931}}, "largest_force_left_ev_angstrom": 0.046, "structure_from_learned_potential": {"lattice_angstrom": [[11.547, 0.0, 0.0], [0.0, 11.547, 0.0], [0.0, 0.0, 11.547]], "sites_fractional": [["Sc", 0.5392, 0.5455, 0.9049], ["Ta", 0.902, 0.9625, 0.4298], ["Sc", 0.6842, 0.5544, 0.6088], ["Ta", 0.164, 0.3108, 0.9431], ["Ta", 0.8668, 0.6196, 0.8585], ["O", 0.7594, 0.0861, 0.7218], ["O", 0.3888, 0.9999, 0.9592], ["Ta", 0.2024, 0.6965, 0.3119], ["O", 0.5475, 0.2476, 0.6691], ["O", 0.4075, 0.4289, 0.3748], ["O", 0.5301, 0.2679, 0.28], ["O", 0.7396, 0.3562, 0.3334], ["O", 0.9748, 0.1055, 0.7537], ["Ta", 0.6296, 0.1225, 0.6129], ["O", 0.1631, 0.4111, 0.5001], ["O", 0.2255, 0.0261, 0.2511], ["O", 0.4161, 0.52, 0.6201], ["O", 0.6297, 0.8039, 0.2554], ["O", 0.1595, 0.3118, 0.7769], ["O", 0.4013, 0.2436, 0.828], ["O", 0.8541, 0.6457, 0.2512], ["O", 0.5082, 0.7001, 0.3832], ["Sc", 0.8614, 0.9586, 0.8016], ["O", 0.5939, 0.4712, 0.7456], ["Ta", 0.4516, 0.3833, 0.7228], ["N", 0.3457, 0.7047, 0.2084], ["Ta", 0.9279, 0.5592, 0.3751], ["Ta", 0.5085, 0.6833, 0.2041], ["O", 0.8406, 0.7818, 0.8526], ["O", 0.6454, 0.9463, 0.577], ["O", 0.325, 0.3284, 0.6114], ["O", 0.0651, 0.9764, 0.3872], ["O", 0.2758, 0.6269, 0.465], ["O", 0.807, 0.3123, 0.8262], ["N", 0.2479, 0.1956, 0.0253], ["Ta", 0.5893, 0.4116, 0.3402], ["Ta", 0.7974, 0.798, 0.2321], ["O", 0.6701, 0.9106, 0.8331], ["O", 0.8812, 0.0321, 0.9567], ["O", 0.9637, 0.4071, 0.3538], ["Ta", 0.8713, 0.2226, 0.7035], ["O", 0.0324, 0.628, 0.8394], ["O", 0.5419, 0.7322, 0.8215], ["O", 0.4994, 0.0218, 0.7187], ["Ta", 0.2809, 0.5898, 0.0814], ["Ta", 0.5698, 0.8411, 0.6965], ["Ta", 0.0779, 0.954, 0.2087], ["O", 0.5499, 0.7624, 0.0564], ["Ta", 0.2948, 0.0552, 0.0883], ["O", 0.8205, 0.5545, 0.7271], ["N", 0.0062, 0.275, 0.9745], ["Ta", 0.4827, 0.1205, 0.3329], ["O", 0.0076, 0.1089, 0.1782], ["O", 0.7725, 0.8203, 0.0722], ["O", 0.1858, 0.5565, 0.2141], ["O", 0.6058, 0.4567, 0.4929], ["O", 0.7052, 0.6282, 0.9301], ["Ta", 0.59, 0.8305, 0.4376], ["Ta", 0.3851, 0.0865, 0.8195], ["O", 0.9415, 0.9418, 0.5865], ["N", 0.9733, 0.3029, 0.6009], ["N", 0.9111, 0.9111, 0.2519], ["O", 0.8261, 0.561, 0.4941], ["O", 0.6007, 0.1369, 0.4556], ["O", 0.2399, 0.0617, 0.7692], ["Sc", 0.2295, 0.0163, 0.4344], ["Ta", 0.145, 0.7446, 0.8362], ["Ta", 0.1412, 0.2907, 0.6116], ["O", 0.0593, 0.8799, 0.8045], ["O", 0.2294, 0.705, 0.9768], ["O", 0.259, 0.8306, 0.3989], ["O", 0.1104, 0.7909, 0.2165], ["O", 0.4415, 0.5636, 0.0641], ["N", 0.2365, 0.718, 0.7101], ["O", 0.0583, 0.6504, 0.4015], ["O", 0.6403, 0.4149, 0.9821], ["O", 0.4331, 0.0757, 0.1808], ["O", 0.3521, 0.1404, 0.4159], ["Ta", 0.6682, 0.7874, 0.9455], ["Sc", 0.0992, 0.002, 0.6782], ["Sc", 0.8599, 0.2877, 0.4351], ["O", 0.6516, 0.7301, 0.6017], ["O", 0.8798, 0.5021, 0.9817], ["O", 0.3989, 0.4633, 0.8513], ["O", 0.5886, 0.5408, 0.2366], ["O", 0.2077, 0.4547, 0.0072], ["N", 0.4501, 0.8215, 0.5804], ["O", 0.5105, 0.9531, 0.3741], ["Ta", 0.7877, 0.3688, 0.9764], ["Ta", 0.2959, 0.7743, 0.5636], ["O", 0.1507, 0.1387, 0.5566], ["Ta", 0.9264, 0.1542, 0.0491], ["O", 0.154, 0.9617, 0.0594], ["Ta", 0.3218, 0.4665, 0.5], ["O", 0.793, 0.2445, 0.0861], ["O", 0.2198, 0.9203, 0.5843], ["O", 0.8617, 0.1127, 0.412], ["O", 0.7665, 0.8484, 0.4092], ["O", 0.7574, 0.2399, 0.5792]]}, "structure_after_r2scan": {"lattice_angstrom": [[11.846, -0.273, 0.06], [-0.273, 11.457, 0.187], [0.06, 0.187, 11.353]], "sites_fractional": [["Sc", 0.534, 0.5342, 0.9074], ["Ta", 0.9004, 0.9559, 0.4414], ["Sc", 0.6858, 0.5541, 0.6068], ["Ta", 0.1728, 0.3188, 0.9366], ["Ta", 0.858, 0.6171, 0.8656], ["O", 0.7627, 0.0866, 0.7137], ["O", 0.3806, 0.0022, 0.9648], ["Ta", 0.2026, 0.7035, 0.3126], ["O", 0.5461, 0.2444, 0.6544], ["O", 0.4153, 0.4435, 0.3646], ["O", 0.5262, 0.2708, 0.2815], ["O", 0.7384, 0.3614, 0.3231], ["O", 0.9744, 0.1069, 0.7463], ["Ta", 0.6336, 0.1244, 0.608], ["O", 0.1735, 0.4146, 0.4882], ["O", 0.2142, 0.047, 0.2555], ["O", 0.4287, 0.5234, 0.6122], ["O", 0.6375, 0.7973, 0.2597], ["O", 0.1666, 0.3198, 0.7676], ["O", 0.4184, 0.237, 0.8279], ["O", 0.8627, 0.6424, 0.2507], ["O", 0.5048, 0.6971, 0.385], ["Sc", 0.8579, 0.9559, 0.7895], ["O", 0.5943, 0.4681, 0.7454], ["Ta", 0.4549, 0.3788, 0.7143], ["N", 0.3463, 0.7058, 0.212], ["Ta", 0.9334, 0.5588, 0.3777], ["Ta", 0.507, 0.6842, 0.2046], ["O", 0.8373, 0.7796, 0.8515], ["O", 0.6449, 0.9456, 0.5742], ["O", 0.3302, 0.3307, 0.6028], ["O", 0.0584, 0.9739, 0.3964], ["O", 0.278, 0.6334, 0.4645], ["O", 0.8069, 0.3062, 0.8303], ["N", 0.2558, 0.2063, 0.0216], ["Ta", 0.5926, 0.4139, 0.3349], ["Ta", 0.8008, 0.7908, 0.2345], ["O", 0.6741, 0.9074, 0.8297], ["O", 0.8826, 0.0306, 0.9487], ["O", 0.962, 0.4068, 0.3525], ["Ta", 0.8737, 0.2255, 0.7032], ["O", 0.0204, 0.6244, 0.8541], ["O", 0.5435, 0.7258, 0.8266], ["O", 0.5062, 0.0164, 0.7227], ["Ta", 0.2791, 0.5973, 0.0828], ["Ta", 0.5642, 0.839, 0.696], ["Ta", 0.0723, 0.9614, 0.2144], ["O", 0.5519, 0.7759, 0.061], ["Ta", 0.2893, 0.0648, 0.0914], ["O", 0.8141, 0.5538, 0.732], ["N", 0.0201, 0.2715, 0.9672], ["Ta", 0.4875, 0.1142, 0.3343], ["O", 0.0001, 0.1107, 0.1774], ["O", 0.7769, 0.8117, 0.0724], ["O", 0.1752, 0.5676, 0.2118], ["O", 0.6096, 0.4532, 0.4901], ["O", 0.6977, 0.6226, 0.9375], ["Ta", 0.5967, 0.8243, 0.4359], ["Ta", 0.3898, 0.0812, 0.8175], ["O", 0.9306, 0.9311, 0.6027], ["N", 0.9771, 0.3062, 0.5951], ["N", 0.911, 0.9083, 0.2575], ["O", 0.8297, 0.559, 0.496], ["O", 0.6147, 0.1405, 0.4474], ["O", 0.2466, 0.0662, 0.7653], ["Sc", 0.2237, 0.0222, 0.4384], ["Ta", 0.1393, 0.7375, 0.8392], ["Ta", 0.1393, 0.296, 0.6031], ["O", 0.0681, 0.8764, 0.8105], ["O", 0.2313, 0.7145, 0.9772], ["O", 0.2576, 0.8411, 0.3991], ["O", 0.1141, 0.8007, 0.2193], ["O", 0.4375, 0.5719, 0.0642], ["N", 0.2231, 0.7043, 0.7083], ["O", 0.0629, 0.6511, 0.4084], ["O", 0.6216, 0.397, 0.9842], ["O", 0.4259, 0.077, 0.186], ["O", 0.3677, 0.1225, 0.4313], ["Ta", 0.6692, 0.7842, 0.947], ["Sc", 0.1035, 0.0064, 0.6876], ["Sc", 0.8522, 0.2857, 0.4274], ["O", 0.6409, 0.7279, 0.5962], ["O", 0.8608, 0.4934, 0.9909], ["O", 0.398, 0.4511, 0.8458], ["O", 0.5943, 0.5476, 0.229], ["O", 0.2092, 0.4636, 0.0047], ["N", 0.4404, 0.8203, 0.592], ["O", 0.5259, 0.9503, 0.3693], ["Ta", 0.7673, 0.3602, 0.9782], ["Ta", 0.2879, 0.777, 0.5665], ["O", 0.1497, 0.1427, 0.5529], ["Ta", 0.9275, 0.1531, 0.0414], ["O", 0.1485, 0.9749, 0.0625], ["Ta", 0.3319, 0.4742, 0.4933], ["O", 0.7954, 0.2346, 0.0841], ["O", 0.2114, 0.9196, 0.589], ["O", 0.8605, 0.1061, 0.4252], ["O", 0.7694, 0.8378, 0.4145], ["O", 0.76, 0.2523, 0.5808]]}, "run_times": ["r²SCAN and HSE06 on the channel's crystal in our DFT code (8 atoms): 8 s on 16 vCPUs (Intel Xeon).", "melt, quench and vibrations of the glass with PET-MAD, 6 runs (99 atoms): 688 to 2,111 s each on 4 vCPUs (AMD EPYC, Intel Xeon).", "r²SCAN relaxation of the glass in our DFT code, 6 runs (99 atoms): 263 to 852 s each on 16 vCPUs (Intel Xeon).", "levels of the glass in our DFT code, once with HSE06 and twice with dielectric-dependent PBE0, 6 runs (99 atoms): 327 to 573 s each on 16 vCPUs (Intel Xeon).", "melt and quench of the insulator on the channel with PET-MAD, 10 runs (275 atoms): 857 to 1,807 s each on 16 vCPUs (AMD EPYC, Intel Xeon).", "r²SCAN relaxation of the stack in our DFT code, 10 runs (371 atoms): 196 to 409 s each on 16 vCPUs (Intel Xeon)."]}